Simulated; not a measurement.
{"formula": "Na3H2At", "space_group": "I4/mmm", "property": "relaxed structure and formation energy", "method": {"name": "r²SCAN", "program": "our DFT code", "known_error": "On compounds other than oxides and halides in our tests, it missed measured formation enthalpies by 0.06 eV per atom and volumes by 1.6% on average."}, "notes": ["A learned potential took the relaxation's first steps, and DFT finished it. No distortion of lower symmetry was looked for, except any that an order of spins or orbitals brings, so the crystal may be unstable against one.", "The values with spin–orbit coupling rest on a further run, with no atom moved. All the others leave it out. In our tests on six compounds, our DFT code and VASP differed by 0.01 eV per atom on average in the coupling's effect on the formation energy.", "The hull is built from a list of measured and predicted phases of these elements, in the same method. Most of those were relaxed by a learned potential and then loosely by DFT, which in a few left the potential's cell as it was.", "The formation energy leaves out zero-point energy, which matters with so much hydrogen.", "A label such as Na1 counts that element's sites, in the structure's order.", "The formation energy is relative to bcc Na, H₂ molecules and solid At₂ (a calculated form, as the solid has never been made).", "Nearly all the compounds of At from which the hull is built are copies of like elements' compounds, so a missing competing phase is likelier than usual.", "Spin–orbit coupling, left out unless a result names it, is strong in At. In our r²SCAN tests it raised four astatides' formation energies by 0.2 eV per At atom, lowered KAtF₄'s by as much, and narrowed the astatides' gaps by up to 0.9 eV.", "Astatine has no stable isotope, so this crystal is radioactive.", "The gap in r²SCAN is typically 20 to 30% too narrow, by our tests.", "With spin–orbit coupling a gap in r²SCAN is usually too narrow, so it needn't be nearer the real one than the gap without."], "caution": "Some of these results are doubtful; see the notes after them.", "values": {"formation_energy_eV_per_atom": -0.591, "energy_above_hull_meV_per_atom": 27, "band_gap_eV": 3.84, "gap_is_direct": false, "least_direct_gap_eV": 4.18, "density_g_per_cm3": 3.68, "volume_Å3_per_atom": 21.11, "magnetic_order": "none", "formation_energy_with_spin_orbit_eV_per_atom": -0.552, "band_gap_with_spin_orbit_eV": 3.43, "least_direct_gap_with_spin_orbit_eV": 3.78, "dimensions_of_bonding": 3, "is_polar": false, "nearest_neighbours_Å": {"Na–H": 2.31, "Na–At": 3.24}, "neighbours": {"Na1": "2 H at 2.31 Å (180° apart) and 4 At at 3.24 Å [NaH₂At₄ octahedron]", "Na2": "4 H at 2.40 Å, 8 Na (4 at 3.24 and 4 at 3.79 Å) and 4 At at 3.79 Å [NaH₄At₄ triangular dodecahedron]", "H": "5 Na (1 at 2.31 and 4 at 2.40 Å)", "At": "12 Na (4 at 3.24 and 8 at 3.79 Å)"}, "lowest_mixture_of_other_formulas": [{"formula": "NaH", "space_group": "Fm-3m", "share_of_atoms": 0.667, "formation_energy_eV_per_atom": -0.288, "structure_is_from": "the Materials Project"}, {"formula": "NaAt", "space_group": "Fm-3m", "share_of_atoms": 0.333, "formation_energy_eV_per_atom": -1.276, "structure_is_by_analogy": true}], "energy_above_that_mixture_meV_per_atom": 27}, "structure": {"cell": {"a": 4.582, "c": 12.063}, "sites": [["Na", "2a", 0, 0, 0], ["Na", "4d", 0, 0.5, 0.25], ["H", "4e", 0, 0, 0.1918], ["At", "2b", 0, 0, 0.5]], "relaxed_in": "r²SCAN", "before_relaxation": {"source": "a guess, made by putting other elements into another crystal's structure, with its cell estimated from like compounds, by learned potentials and a fit to DFT's volumes", "space_group": "Immm", "cell": {"a": 4.318, "b": 4.872, "c": 12.046}, "sites": [["Na", "2a", 0, 0, 0], ["Na", "4j", 0.5, 0, 0.2701], ["H", "4i", 0, 0, 0.1922], ["At", "2c", 0.5, 0.5, 0]]}}, "notes_on_the_results": {"notes": ["The crystal's relaxation began in space group Immm with 6 atoms in the primitive cell, and ended within 0.03 Å of the higher symmetry of space group I4/mmm.", "Through its 2 H, Na1 shares corners with 8 Na (Na–H–Na 107°). Through its 4 H, Na2 shares edges with 4 Na, and corners with 8 Na (Na–H–Na 107 to 146°). That count leaves out At.", "Another structure of this formula, one built by analogy with a form of Na₃H₂I, in space group Immm, lies 2 meV per atom above the crystal, which counts as a tie, and has nearly the same volume.", "No moments survive from a start with parallel spins.", "The band gap is indirect, from the zone-boundary point k = (0, 0, 1) to the zone-boundary point k = (0.5, 0.5, 0). The least direct gap lies at the zone-boundary point k = (0, 0, 1). Here k is in the reciprocal axes of the conventional cell."]}, "run_times": {"relaxation_and_ground_state": ["The learned potential PET-MAD, first guess at the structure, which DFT may not use (6 atoms): 12 s on 4 vCPUs (Intel Xeon).", "Our DFT code, r²SCAN single point, 2 runs (6 atoms, 72 k-points): 3 s and 11 s (spin-polarised) on 4 vCPUs (Intel Xeon).", "Our DFT code, r²SCAN relaxation, 3 runs (6 atoms): from 9 s (75 k-points, 2 steps) to 2.7 min (288 k-points, 17 steps) on 4 vCPUs (Intel Xeon), summing to 3.6 min.", "Our DFT code, r²SCAN relaxation, unconverged (6 atoms, 75 k-points, 30 steps): 2.5 min on 4 vCPUs (Intel Xeon).", "Our DFT code, r²SCAN single point with band energies, 2 runs (6 atoms, 75 k-points): 4 s (bands at 46 k-points) and 6 s (bands at 93 k-points) on 4 vCPUs (Intel Xeon).", "Our DFT code, r²SCAN+SOC single point with band energies (6 atoms, 72 k-points, bands at 9 k-points): 16 s on 4 vCPUs (Intel Xeon).", "Our DFT code, r²SCAN+SOC single point with band energies (6 atoms, 72 k-points, with a search for the band edges over many further k-points): 44 s on 16 vCPUs (Intel Xeon).", "Together these used 40 vCPU-minutes."]}}